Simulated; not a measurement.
{"material": "amorphous Ti₄₆P₂₄Ta₁₅Zr₁₅", "nominal_atomic_percent": {"P": 24.0, "Ta": 15.0, "Ti": 46.0, "Zr": 15.0}, "how_its_cells_were_made": "The learned potential PET-MAD-S 1.6 cooled 6 melts of about 100 atoms (starting temperature 2500 to 2900 K) at 27 to 32 K/ps, with its pressure corrected to DFT's, to 45% of their starting temperature, and then to 300 K in a few ps. VASP, in r²SCAN at one k-point, without spin, then relaxed each glass's atoms and volume at 0 K. So fast a quench leaves more disorder than a real glass has, and the composition may really crystallise or unmix.", "cell": "Number 2 of 6. One cell's values scatter about the glass's.", "atoms_in_the_cell": {"P": 25, "Ta": 15, "Ti": 47, "Zr": 15}, "structure": {"method": "A learned potential's quench, relaxed in r²SCAN by VASP.", "cubic_cell_side_angstrom": 12.002, "positions_angstrom": {"P": [[3.74, 1.16, 9.19], [10.13, 3.21, 8.11], [2.84, 3.63, 6.7], [10.74, 6.58, 4.47], [1.33, 0.08, 6.41], [7.39, 2.83, 2.75], [2.12, 4.34, 11.27], [3.42, 7.64, 2.12], [10.01, 6.8, 10.65], [4.55, 6.31, 5.35], [7.63, 11.55, 1.42], [2.88, 9.47, 10.68], [7.16, 6.51, 2.39], [1.01, 5.8, 9.01], [4.42, 11.34, 3.08], [5.56, 5.01, 10.52], [10.01, 8.72, 1.88], [7.01, 8.82, 5.31], [8.1, 9.45, 10.49], [10.06, 0.24, 4.97], [0.61, 1.99, 3.32], [10.55, 2.13, 11.41], [6.5, 1.83, 6.25], [11.32, 10.55, 9.64], [8.1, 6.53, 7.72]], "Ta": [[1.81, 11.24, 8.81], [10.41, 5.73, 8.57], [0.04, 6.85, 6.66], [7.06, 6.19, 5.47], [0.55, 4.17, 7.18], [6.86, 11.58, 11.02], [11.53, 0.92, 1.33], [5.86, 2.33, 10.73], [10.02, 2.31, 3.53], [8.51, 1.73, 9.89], [11.2, 1.03, 9.16], [9.81, 8.55, 8.74], [0.14, 5.99, 11.51], [0.01, 10.26, 1.78], [8.84, 11.2, 8.72]], "Ti": [[8.69, 7.97, 3.67], [5.49, 9.0, 10.59], [9.34, 4.33, 10.74], [7.75, 0.72, 4.03], [9.21, 6.49, 0.88], [9.03, 5.02, 3.29], [2.21, 1.97, 5.11], [0.35, 11.63, 4.16], [5.09, 4.01, 6.04], [5.33, 6.71, 0.69], [11.4, 8.99, 4.27], [9.64, 11.1, 2.76], [3.64, 8.68, 8.39], [0.97, 3.29, 1.16], [3.45, 11.29, 5.33], [6.31, 0.8, 8.54], [5.45, 7.92, 3.46], [11.49, 1.95, 6.01], [5.03, 1.62, 4.18], [2.27, 1.77, 11.11], [7.69, 3.48, 5.05], [11.62, 6.81, 2.15], [2.35, 9.63, 3.36], [4.6, 8.68, 5.94], [9.78, 4.72, 6.05], [8.64, 1.72, 0.89], [0.06, 3.57, 10.07], [2.77, 6.28, 7.28], [4.1, 11.68, 10.97], [1.56, 1.86, 8.1], [4.55, 10.91, 8.04], [11.17, 10.9, 7.08], [1.03, 11.04, 11.49], [2.86, 3.34, 2.98], [10.57, 4.14, 1.12], [6.62, 10.48, 3.48], [4.15, 1.41, 6.83], [8.9, 1.31, 6.9], [1.54, 8.29, 0.61], [8.75, 10.45, 5.79], [9.52, 7.91, 6.2], [10.66, 8.89, 11.55], [6.22, 11.31, 6.1], [9.72, 11.53, 11.59], [5.39, 6.39, 8.06], [4.15, 3.82, 0.49], [2.21, 5.58, 1.54]], "Zr": [[5.4, 4.71, 3.2], [3.35, 6.7, 10.56], [7.46, 6.82, 10.33], [1.57, 9.34, 6.28], [5.53, 1.24, 1.42], [0.16, 4.42, 4.1], [2.4, 0.48, 2.01], [7.19, 4.32, 0.58], [7.35, 3.95, 8.17], [6.93, 9.01, 7.98], [2.17, 6.78, 4.31], [4.34, 9.79, 1.02], [0.77, 8.35, 9.36], [3.66, 3.86, 9.11], [7.47, 8.96, 1.01]]}}, "density": {"method": "The volume that VASP's r²SCAN gave after the learned potential's quench.", "known_error": "Against 31 measured amorphous metals it was 3% high on average, and its root-mean-square error in a change was 9%.", "g_per_cm3": 6.83}, "resistivity": {"method": "Calculated by the Kubo–Greenwood formula, in r²SCAN without spin, by our plane-wave PAW DFT code, at 500 eV on a shifted 3×3×3 mesh. The formula's delta function is broadened to a half-width of 0.1 eV at 1/e of its height. The conductivity is averaged over the axes. The structure is VASP's relaxed one, with no thermal motion, so the temperature enters only by the Fermi function. Spin–orbit coupling, localisation beyond the cell, and a real sample's impurities, voids and surfaces are left out.", "known_error": "It narrowly missed our bar on 93 measured amorphous metals with under 40% of Mn, Fe and Co. It was about 10% low on average, and the root-mean-square error of the logarithm was 26% (32% among films), against 53% for one constant. By a split made afterwards, the 71 that are based on transition metals give 21% against 28%, with 83% of clearly different pairs in the right order, where our bar is 85%. All ten that measure over 300 µΩ cm came out at 0.4 to 0.7 of that. Only one of the 93 held nitrogen, and none was a boride or phosphide of an early transition metal.", "cautions": ["Some of these results are doubtful; see the notes after them."], "at_300_k_microohm_cm": 217.0, "at_other_broadenings_microohm_cm": {"0.05 eV": 234.0, "0.2 eV": 204.0, "0.4 eV": 192.0}, "notes_on_the_results": {"cautions": ["In this cell, the program found no broadening at which the conductivity is level at 300 K.", "The ten checked alloys that were calculated at over 200 µΩ cm came out at 0.5 to 1.4 of their measured values, and mostly too low."]}}, "density_of_states": {"method": "Our sums over the same levels, in r²SCAN without spin, by our plane-wave PAW DFT code, each broadened by exp(−x²/s²) with s = 0.15 eV, and counting both spins.", "known_error": "It wasn't checked against measurements. A measured Sommerfeld coefficient is larger than the bare one, by the electrons' coupling to vibrations and spins.", "at_the_fermi_level_per_ev_and_atom": 0.79}, "run_times": ["r²SCAN ground state and Kubo–Greenwood sums in our DFT code (102 atoms): 279 s on 16 vCPUs (AMD EPYC)."]}